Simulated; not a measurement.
{"formula": "TlIn2PaBr8", "space_group": "P2/m", "property": "refractive index and optical absorption", "method": {"name": "r²SCAN+rVV10 by independent particles, moved to HSE06's gap, without excitons, local fields, phonons or spin–orbit coupling", "program": "dft", "known_error": "In our tests on 54 crystals with direct gaps over 1.2 eV, it missed the refractive index measured below the gap by 3% on average, while Abbe numbers were about a quarter too high, and absorption near the edge was often only half the measured."}, "notes": ["The onsets share the error of HSE06's gap. In our three tests on gaps that end in an empty f level, HSE06 without spin–orbit coupling lay 0 to 1.1 eV above the measured optical gap.", "In our tests on five halides of Tl or Pb, HSE06's gap with the coupling was 0.4 to 1.0 eV narrower than the measured one.", "Coordinates of k are in the reciprocal axes of the conventional cell.", "The remaining notes are on the crystal's structure and ground state.", "Few compounds of Pa have been made, so a missing competing phase is likelier than usual.", "Where empty 5f levels set the gap, that in r²SCAN+rVV10 can be far narrower than a hybrid functional's, and we haven't tested it against measurement.", "With spin–orbit coupling a gap in r²SCAN+rVV10 is usually too narrow, so it needn't be nearer the real one than the gap without."], "caution": "Some of these results are doubtful; see the notes after them.", "structure": {"cell": {"a": 6.495, "b": 9.196, "c": 7.852, "beta": 87.92}, "sites": [["Tl", "1a", 0, 0, 0], ["In", "2l", 0.5, 0.2357, 0.5], ["Pa", "1b", 0, 0.5, 0], ["Br", "2m", 0.2857, 0, 0.328], ["Br", "2n", 0.1947, 0.5, 0.2969], ["Br", "4o", 0.2599, 0.2892, 0.8758]], "relaxed_in": "r²SCAN+rVV10", "starting_structure": "a calculated one from the Alexandria database"}, "values": {"refractive_index_at_long_wavelengths": 2.12, "electronic_permittivity": 4.49, "refractive_index_at_589_nm": 2.05, "refractive_index_at_589_nm_by_polarisation": {"at 25° from c": 1.83, "along b": 2.08, "at 22° from a": 2.23}, "birefringence_at_long_wavelengths": 0.144, "birefringence_at_589_nm": 0.407, "abbe_number": null, "onset_of_direct_absorption_at_1_per_μm_eV": 1.73, "onset_above_band_gap_eV": 0.24, "onset_of_direct_absorption_at_10_per_μm_eV": 2.01, "direct_absorption_at_589_nm_per_μm": 7.1, "efficiency_of_an_ideal_solar_cell_0.5_μm_thick_by_direct_absorption_percent": 23.3}, "ground_state": {"method": "r²SCAN+rVV10", "program": "dft", "energy_above_hull_meV_per_atom": 90, "magnetic_order": "none"}, "notes_on_the_results": {"notes": ["Every transition is moved up by 0.88 eV, which makes the least direct gap 1.49 eV, as in HSE06. That is also its band gap, to within 0.02 eV.", "The transition across r²SCAN+rVV10's least direct gap, at the zone-boundary point k = (0.5, 0, 0), is forbidden or nearly so: its Kane energy 2|p|²/m is under 0.01 eV. The first transition at that point whose mean Kane energy is 1 eV or more lies 3.00 eV higher.", "Some polarisation reaches 1 per μm at 1.70 eV, and at 1.85 eV all of them do, a spread of 0.15 eV. The first polarisation lies at 19° from a and the last along b, 90° apart.", "Up to 8 eV, the mean ε₂, smoothed by 0.1 eV, has peaks of 2.8 at 2.4 eV, 3.1 at 4.2 eV and 6.3 at 6.4 eV.", "Light of 589 nm lies above the direct gap, so the index there is the real part of a complex one, which we haven't tested and which can change fast with the wavelength. The mean index doesn't rise from 656 nm to 486, where it is 2.51 and 1.87, so it has no Abbe number.", "Sunlight (AM1.5G) offers 29.6 mA/cm² above the band gap of 1.48 eV, of which a film 500 nm thick on a mirror, with no reflection at its front, absorbs 21.5. With only the radiative loss of a perfect absorber with that gap, a film's efficiency would be 23.3%. That is as uncertain as the absorption near the edge.", "The shift exceeds the gap that it corrects, so the strength of the absorption near the edge is uncertain. If p, d or f levels of Tl and Pa form a band edge, spin–orbit coupling mixes them, which can brighten a weak or forbidden transition, though not one that parity forbids, and can shrink the spread between polarisations. r²SCAN+rVV10 misplaces the f levels of Pa, so the transitions from or to them are unreliable.", "Spin–orbit coupling, which is left out, narrows the least direct gap by 0.19 eV, and may move the onsets by as much. The absorption at 589 nm could then be much stronger.", "The remaining notes are on the crystal's structure and ground state.", "Started from a learned potential's guess instead, DFT relaxes the crystal into another form, with space group P2/m and 36.97 Å³ per atom, which is 11 meV per atom lower, and which the energy above the hull doesn't count."]}, "run_times": {"this_property": ["HSE06 single point with band energies (12 atoms, 45 k-points, bands at 7 k-points): 3.0 min on 32 vCPUs (Intel Xeon).", "r²SCAN+rVV10 single point with independent-particle optics (12 atoms, 72 k-points, 36-point k-mesh for the optics, 145 bands, k·p interpolation between the k-points): 49 s on 16 vCPUs (Intel Xeon).", "r²SCAN+rVV10 single point with independent-particle optics (12 atoms, 72 k-points, 1 k-point for the optics, 34 empty bands): 27 s on 16 vCPUs (Intel Xeon).", "Together these used 1.9 vCPU-hours."]}}